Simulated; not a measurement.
{"material": "amorphous SiO₂/largely crystalline HfO₂ with an oxide layer of 75% Sr and 25% Ga", "family": "dipole layers between amorphous silica and largely crystalline hafnia", "design": {"dopant": "Sr", "codopant": "Ga", "share": 25}, "added_cations_1e14_per_cm2": {"Ga": 1.81, "Sr": 5.44}, "method": "Learned potentials made this structure. NEP89 quenched the two films, and PET-MAD relaxed them, and then, with every mass set to 25 u, melted the middle of the stack at 5000 K, held it at 3200 K for 4.5 ps, cooled it to 1400 K in 9 ps and then to 100 K, and relaxed it. r²SCAN at 500 eV (PAW, Γ point, dipole correction) then relaxed it for up to 12 steps, towards 0.12 eV/Å. Atoms tagged 0 stayed where the potentials put them, and those tagged 2 moved as one body. The undoped stacks' and crystalline oxides' values were calculated beforehand in the DFT code, with the same PAW files. A threshold shift is the vacuum step of a blank, which is the same stack with a layer of HfO₂, less this stack's.", "check_against_measurements": "This method missed its check: for six elements, differences between mean shifts were 0.32 V off, where 0.25 was allowed and predicting no change gives 0.44. That supports a large change's direction, and not its size. The other quantities are unchecked. No measured shift was compared for Ga. Measured with Sr alone, in other stacks: the most negative of five caps of unknown dose (Kirsch et al., Applied Physics Letters, 2008), whose shifts were 0.25 to 0.6 V in size (Sivasubramani et al., VLSI Symposium 2007).", "limits": "There is no silicon channel, gate metal or fixed charge, and the layer was put at the interface by hand. The potentials have no explicit long-range electrostatics. PET-MAD's energies favour large dipoles more than r²SCAN's do, so it probably exaggerates differences between layers. The slab's free faces can set its gap. The melt's height is fixed by an assumed volume for each oxide, which the added thickness mostly repeats.", "note": "This is one small glass. Its step scatters from glass to glass by 0.6 to 1.2 V, depending on the layer, so only the mean of many is a prediction. A state's shares are as the DFT code divides it among the atoms, and another division would give other shares.", "zero_of_the_shifts": "The blank only adds HfO₂ to HfO₂, which should shift nothing, yet its vacuum step lies 0.26 ± 0.05 V from that of the stack with no layer, for an unknown cause. So the zero of these shifts is unsure by about that much, and those from the blank were mostly more negative than the measured ones.", "threshold_shift_of_all_cells_V": {"mean": -0.777, "standard_error": 0.074, "cells": 128, "mean_from_the_stack_with_no_layer": -0.512}, "r2SCAN": {"vacuum_step_hafnia_less_silica_eV": -0.516, "slab_gap_eV": 4.066, "highest_filled_state_shares": {"O": 0.95, "Si": 0.01, "Hf": 0.02, "Sr": 0.0, "Ga": 0.02}, "lowest_empty_state_shares": {"O": 0.61, "Si": 0.08, "Hf": 0.21, "Sr": 0.07, "Ga": 0.03}, "threshold_shift_V": -0.538, "largest_force_left_eV_per_angstrom": 0.173, "dopants": {"Ga": {"effective_coordination_number": 3.97, "oxygen_bond_angstrom": 1.826, "share_of_its_oxygens_on_Si": 0.75, "share_of_its_oxygens_on_Hf": 0.25}, "Sr": {"effective_coordination_number": 5.42, "oxygen_bond_angstrom": 2.505, "share_of_its_oxygens_on_Si": 0.56, "share_of_its_oxygens_on_Hf": 0.59}}, "Si_O_Si_bridges": 42, "oxygens_on_one_Si": 13, "O_O_bonds": 0}, "structure_from_the_learned_potentials": {"cell_angstrom": [10.5, 10.5, 29.0], "elements": "O Si O O O Si Si Si Si O O Si O O Si O O Si O O O Si O O O O O Si Si Si O O O O O Si O Si O Si O O O Si Si O O O Si Si O O Si O Si O O O O O O Si O O Si O O O O O O Si Hf O O Hf O Hf O Hf O O Hf O Hf O O O O O Hf Hf Hf O O Hf O O O Hf O Hf O Hf O O O O Hf Hf Hf Hf O Hf O O O Hf O O O O O Hf O Hf O O O O Hf O O O O Hf O O O O O Hf O O Sr Ga Sr Sr O O O Ga Sr O O O O Sr O O Sr", "tags": "00010110100001111010110111100011010001011100000110011110100001100101011122221121112222111111222122112222111122111222211221212211111221112122221111111111111111111", "positions_angstrom": [[9.705, 2.914, 5.376], [5.353, 4.503, 6.787], [2.316, 9.972, 5.9], [5.914, 3.824, 10.732], [0.91, 6.389, 7.716], [8.098, 9.575, 16.283], [5.908, 10.486, 11.698], [0.956, 6.766, 6.117], [3.282, 5.344, 13.976], [6.154, 0.969, 7.982], [7.594, 1.298, 5.814], [10.492, 2.656, 8.526], [0.578, 3.699, 7.43], [7.504, 10.274, 11.976], [4.83, 2.648, 11.02], [1.671, 7.092, 10.32], [1.591, 10.347, 10.673], [9.18, 1.547, 6.152], [5.42, 10.074, 10.186], [6.654, 5.392, 6.407], [0.445, 5.002, 11.737], [3.602, 10.154, 13.827], [1.204, 1.643, 8.904], [3.646, 9.365, 15.189], [8.121, 6.224, 18.032], [2.157, 9.858, 13.096], [9.174, 6.07, 10.173], [7.882, 5.614, 7.413], [3.874, 9.891, 6.437], [2.011, 6.292, 8.902], [2.72, 3.882, 14.41], [6.5, 6.269, 10.102], [5.508, 2.968, 6.27], [2.821, 5.867, 12.411], [10.183, 0.298, 5.803], [0.75, 9.684, 6.366], [4.953, 0.424, 5.734], [7.97, 7.052, 9.709], [9.308, 1.839, 7.751], [1.787, 5.657, 11.176], [9.653, 10.221, 9.972], [3.595, 3.221, 11.806], [0.666, 5.363, 5.294], [6.073, 1.426, 6.416], [3.725, 6.947, 6.599], [9.153, 5.271, 6.568], [5.13, 4.514, 8.408], [2.254, 4.898, 9.758], [9.548, 4.648, 10.923], [10.303, 4.247, 6.109], [4.221, 5.457, 6.142], [9.939, 3.456, 9.834], [0.643, 0.09, 9.364], [9.989, 10.469, 12.376], [6.306, 4.74, 9.494], [3.804, 10.355, 8.001], [1.154, 1.773, 12.661], [2.442, 7.147, 5.663], [4.506, 8.368, 6.362], [0.769, 9.697, 7.999], [0.193, 8.203, 5.9], [8.934, 9.457, 11.36], [5.721, 1.581, 11.9], [7.91, 7.113, 8.063], [4.909, 0.551, 8.951], [4.899, 5.352, 13.812], [7.689, 4.542, 8.634], [4.366, 1.892, 9.663], [3.37, 6.848, 8.196], [2.754, 6.428, 15.029], [7.915, 8.492, 10.337], [1.087, 0.214, 12.195], [0.994, 6.589, 23.268], [0.986, 2.587, 21.699], [0.994, 5.112, 21.884], [4.492, 1.335, 23.28], [9.735, 3.776, 20.088], [7.048, 5.091, 14.399], [2.744, 5.439, 23.7], [1.095, 2.271, 19.526], [4.431, 3.686, 17.958], [8.037, 9.034, 17.94], [6.242, 3.998, 22.174], [6.244, 0.187, 23.706], [0.99, 1.332, 23.279], [7.99, 10.366, 21.885], [9.596, 1.258, 19.662], [2.791, 3.746, 20.026], [2.715, 8.877, 19.967], [0.954, 6.17, 17.886], [6.296, 5.064, 18.244], [4.53, 2.296, 19.454], [7.993, 6.588, 23.27], [4.489, 7.836, 21.692], [0.992, 10.367, 21.878], [9.763, 5.002, 18.501], [2.741, 2.629, 23.654], [7.987, 2.589, 21.694], [6.468, 1.193, 19.506], [9.956, 10.297, 18.298], [6.245, 7.878, 23.647], [7.992, 1.337, 23.278], [4.493, 10.363, 21.891], [2.742, 3.997, 22.178], [6.221, 3.755, 19.98], [6.284, 5.206, 16.21], [7.038, 3.155, 14.386], [3.738, 1.259, 14.079], [6.242, 9.25, 22.175], [9.741, 9.253, 22.164], [6.07, 10.121, 18.217], [2.719, 4.966, 18.424], [0.728, 8.78, 17.8], [4.493, 6.583, 23.275], [2.736, 7.881, 23.645], [9.735, 2.633, 23.656], [7.988, 7.838, 21.685], [1.019, 7.66, 19.524], [9.0, 0.373, 16.593], [9.743, 5.444, 23.698], [4.492, 5.112, 21.885], [4.403, 6.174, 17.999], [9.743, 7.884, 23.635], [4.415, 7.574, 19.588], [4.489, 2.585, 21.695], [2.741, 9.249, 22.17], [6.274, 9.006, 19.996], [0.908, 1.039, 17.931], [8.84, 8.59, 15.277], [6.261, 6.502, 19.711], [8.024, 7.611, 19.565], [9.744, 0.189, 23.696], [6.242, 5.437, 23.698], [9.754, 9.008, 19.996], [0.994, 3.738, 18.136], [7.992, 2.492, 19.655], [2.738, 0.187, 23.699], [9.791, 6.474, 19.883], [7.992, 5.116, 21.882], [0.994, 7.838, 21.681], [6.239, 2.63, 23.649], [9.74, 4.0, 22.179], [4.774, 1.069, 17.707], [2.848, 1.273, 19.628], [0.506, 7.166, 15.664], [8.446, 7.548, 13.754], [5.107, 2.598, 15.717], [8.548, 2.035, 12.943], [4.869, 9.698, 12.734], [8.908, 5.928, 14.583], [6.531, 9.89, 16.149], [2.69, 2.527, 13.207], [2.774, 10.206, 17.511], [6.673, 7.145, 13.651], [8.058, 3.702, 18.064], [4.662, 8.76, 17.969], [2.667, 6.389, 19.82], [4.95, 7.458, 15.806], [8.454, 4.168, 11.955], [9.327, 8.152, 12.319], [5.051, 7.141, 11.944]]}, "structure_after_r2SCAN": {"cell_angstrom": [10.5, 10.5, 29.0], "elements": "O Si O O O Si Si Si Si O O Si O O Si O O Si O O O Si O O O O O Si Si Si O O O O O Si O Si O Si O O O Si Si O O O Si Si O O Si O Si O O O O O O Si O O Si O O O O O O Si Hf O O Hf O Hf O Hf O O Hf O Hf O O O O O Hf Hf Hf O O Hf O O O Hf O Hf O Hf O O O O Hf Hf Hf Hf O Hf O O O Hf O O O O O Hf O Hf O O O O Hf O O O O Hf O O O O O Hf O O Sr Ga Sr Sr O O O Ga Sr O O O O Sr O O Sr", "tags": "00010110100001111010110111100011010001011100000110011110100001100101011122221121112222111111222122112222111122111222211221212211111221112122221111111111111111111", "positions_angstrom": [[9.705, 2.914, 5.376], [5.353, 4.503, 6.787], [2.316, 9.972, 5.9], [5.945, 3.8, 10.705], [0.91, 6.389, 7.716], [8.73, 9.858, 15.76], [6.001, 10.536, 11.676], [0.956, 6.766, 6.117], [3.672, 5.346, 13.772], [6.154, 0.969, 7.982], [7.594, 1.298, 5.814], [10.492, 2.656, 8.526], [0.578, 3.699, 7.43], [7.581, 10.301, 11.934], [4.838, 2.652, 10.986], [1.677, 7.076, 10.316], [1.629, 10.352, 10.643], [9.18, 1.547, 6.152], [5.453, 10.095, 10.182], [6.654, 5.392, 6.407], [0.524, 4.966, 11.712], [3.682, 10.185, 13.74], [1.204, 1.643, 8.904], [3.699, 9.315, 15.056], [8.737, 6.748, 17.5], [2.208, 9.844, 13.057], [9.188, 6.053, 10.177], [7.882, 5.614, 7.413], [3.874, 9.891, 6.437], [2.011, 6.292, 8.902], [2.998, 3.968, 14.319], [6.532, 6.261, 10.077], [5.508, 2.968, 6.27], [2.952, 5.898, 12.327], [10.183, 0.298, 5.803], [0.75, 9.684, 6.366], [4.953, 0.424, 5.734], [8.002, 7.056, 9.705], [9.308, 1.839, 7.751], [1.861, 5.638, 11.154], [9.665, 10.293, 9.917], [3.57, 3.215, 11.731], [0.666, 5.363, 5.294], [6.073, 1.426, 6.416], [3.725, 6.947, 6.599], [9.153, 5.271, 6.568], [5.13, 4.514, 8.408], [2.287, 4.889, 9.719], [9.597, 4.646, 10.932], [10.303, 4.247, 6.109], [4.221, 5.457, 6.142], [9.943, 3.452, 9.837], [0.666, 0.105, 9.345], [10.042, 10.526, 12.331], [6.313, 4.732, 9.485], [3.804, 10.355, 8.001], [1.229, 1.771, 12.681], [2.442, 7.147, 5.663], [4.506, 8.368, 6.362], [0.769, 9.697, 7.999], [0.193, 8.203, 5.9], [8.987, 9.511, 11.27], [5.694, 1.597, 11.891], [7.91, 7.113, 8.063], [4.909, 0.551, 8.951], [5.234, 5.179, 13.364], [7.689, 4.542, 8.634], [4.356, 1.895, 9.635], [3.37, 6.848, 8.196], [3.451, 6.493, 14.854], [7.918, 8.512, 10.299], [1.134, 0.222, 12.159], [1.658, 7.11, 22.736], [1.649, 3.108, 21.167], [1.658, 5.633, 21.352], [5.156, 1.856, 22.748], [10.407, 4.295, 19.54], [7.47, 5.104, 13.893], [3.407, 5.959, 23.168], [1.708, 2.809, 18.982], [4.999, 4.132, 17.456], [8.704, 9.555, 17.444], [6.905, 4.519, 21.642], [6.908, 0.707, 23.174], [1.654, 1.852, 22.747], [8.654, 10.886, 21.353], [10.217, 1.766, 19.078], [3.412, 4.272, 19.498], [3.373, 9.391, 19.444], [1.606, 6.718, 17.371], [6.977, 5.541, 17.723], [5.162, 2.795, 18.955], [8.656, 7.108, 22.738], [5.152, 8.356, 21.16], [1.656, 10.888, 21.346], [10.414, 5.532, 17.938], [3.404, 3.149, 23.122], [8.651, 3.109, 21.162], [7.154, 1.702, 18.931], [10.587, 10.805, 17.723], [6.908, 8.399, 23.115], [8.655, 1.857, 22.746], [5.157, 10.884, 21.359], [3.406, 4.517, 21.646], [6.866, 4.251, 19.449], [6.787, 5.578, 15.725], [7.407, 3.216, 14.356], [3.786, 1.267, 14.048], [6.905, 9.771, 21.643], [10.405, 9.773, 21.632], [6.732, 10.594, 17.696], [3.356, 5.478, 17.876], [1.372, 9.309, 17.307], [5.156, 7.104, 22.743], [3.399, 8.402, 23.113], [10.398, 3.153, 23.124], [8.651, 8.359, 21.153], [1.663, 8.163, 19.017], [9.718, 0.646, 15.832], [10.407, 5.964, 23.166], [5.155, 5.632, 21.352], [5.087, 6.632, 17.544], [10.406, 8.404, 23.103], [5.082, 8.04, 19.086], [5.152, 3.105, 21.163], [3.404, 9.77, 21.638], [6.951, 9.53, 19.475], [1.53, 1.565, 17.375], [9.389, 8.678, 14.918], [6.931, 7.005, 19.219], [8.671, 8.109, 19.059], [10.407, 0.709, 23.164], [6.906, 5.957, 23.166], [10.42, 9.539, 19.459], [1.632, 4.26, 17.579], [8.644, 3.013, 19.13], [3.401, 0.707, 23.167], [10.432, 6.979, 19.345], [8.655, 5.636, 21.35], [1.658, 8.358, 21.149], [6.903, 3.15, 23.117], [10.404, 4.521, 21.647], [5.387, 1.501, 17.239], [3.459, 1.804, 19.136], [1.496, 7.948, 15.21], [8.837, 7.56, 13.519], [5.312, 2.973, 15.309], [9.152, 2.079, 13.374], [4.962, 9.724, 12.718], [9.278, 5.908, 14.161], [7.171, 10.224, 15.605], [2.757, 2.564, 13.201], [3.407, 10.672, 17.222], [7.016, 7.24, 13.317], [8.734, 4.216, 17.534], [5.346, 9.217, 17.473], [3.312, 6.902, 19.289], [5.606, 7.796, 15.404], [8.521, 4.194, 12.012], [9.617, 8.193, 12.032], [5.206, 7.269, 11.819]]}, "run_times": ["melt and quench of 2 cells with the learned potential PET-MAD, 64 runs (161 atoms): 2,079 to 7,228 s each on 4 vCPUs (AMD EPYC, Intel Xeon).", "r²SCAN relaxation, 128 runs (161 atoms): 100 to 903 s each on 16 vCPUs (AMD EPYC, Intel Xeon).", "HSE06 single point, 4 runs (161 atoms): 386 to 603 s each on 16 vCPUs (AMD EPYC)."]}